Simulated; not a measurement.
{"formula": "TlAgHgS2", "space_group": "C2/m", "property": "relaxed structure and formation energy", "method": {"name": "r²SCAN+rVV10", "program": "our DFT code"}, "notes": ["The values with spin–orbit coupling rest on a further run, with no atom moved. All the others leave it out. In our tests on six compounds, our DFT code and VASP differed by 0.01 eV per atom on average in the coupling's effect on the formation energy.", "The hull is built from a list of measured and predicted phases of these elements, in the same method. Most of those were relaxed by a learned potential and then loosely by DFT, which in a few left the potential's cell as it was.", "In our tests the cohesive energies of 22 transition metals missed by 0.4 eV per atom on average, and a compound carries its elements' errors in proportion.", "Without spin–orbit coupling, which lowers free atoms of Tl, Pb, Bi and Po, the cohesive energy is too high.", "A label such as S1 counts that element's sites, in the structure's order.", "Our list of phases has no other structure of this formula, so none was compared.", "r²SCAN+rVV10 puts Cu's and Ag's filled d levels too high, so such a compound's gap is typically 0.6 to 1.1 eV too narrow, and can close."], "caution": "Some of these results are doubtful; see the notes after them.", "structure": {"cell": {"a": 15.798, "b": 4.132, "c": 7.636, "beta": 99.59}, "sites": [["Tl", "4i", 0.2394, 0, 0.1903], ["Ag", "4i", 0.1249, 0, 0.556], ["Hg", "4i", 0.5002, 0, 0.2178], ["S", "4i", 0.0894, 0, 0.8587], ["S", "4i", 0.352, 0, 0.6222]], "relaxed_in": "r²SCAN+rVV10", "before_relaxation": {"source": "a calculated one from the Alexandria database", "space_group": "C2/m", "cell": {"a": 16.119, "b": 4.186, "c": 8.23, "beta": 102.24}, "sites": [["Tl", "4i", 0.2281, 0, 0.2077], ["Ag", "4i", 0.1242, 0, 0.5548], ["Hg", "4i", 0.4868, 0, 0.2279], ["S", "4i", 0.1033, 0, 0.8486], ["S", "4i", 0.3637, 0, 0.6157]]}}, "values": {"formation_energy_eV_per_atom": -0.225, "energy_above_hull_meV_per_atom": 45, "cohesive_energy_eV_per_atom": 2.71, "band_gap_eV": 0.55, "gap_is_direct": false, "least_direct_gap_eV": 0.76, "density_g_per_cm3": 7.8, "volume_Å3_per_atom": 24.57, "magnetic_order": "none", "formation_energy_with_spin_orbit_eV_per_atom": -0.202, "band_gap_with_spin_orbit_eV": 0.51, "least_direct_gap_with_spin_orbit_eV": 0.72, "dimensions_of_bonding": 3, "is_polar": false, "nearest_neighbours_Å": {"Hg–S": 2.45, "Ag–S": 2.47, "Tl–S": 3.02}, "neighbours": {"Tl": "6 S at 3.02 to 3.48 Å, 3 Ag (2 at 3.35 and 1 at 3.57 Å) and 2 Tl at 3.63 Å [TlS₆ octahedron, uneven bonds, angles 73 to 114°]", "Ag": "3 S (1 at 2.47 and 2 at 2.53 Å) and 2 Tl at 3.35 Å [AgS₃ trigonal plane]", "Hg": "3 S (1 at 2.45 and 2 at 2.52 Å) [HgS₃ trigonal plane]", "S1": "1 Ag at 2.47 Å, 2 Hg at 2.52 Å and 3 Tl (1 at 3.17 and 2 at 3.47 Å)", "S2": "1 Hg at 2.45 Å, 2 Ag at 2.53 Å and 3 Tl (2 at 3.02 and 1 at 3.48 Å)"}, "shortest_distances_of_other_pairs_Å": {"Hg–Hg": 3.32, "Ag–Hg": 3.51, "Ag–Ag": 3.89}, "lowest_mixture_of_other_formulas": [{"formula": "Tl2Ag4S3", "space_group": "Pmmn", "share_of_atoms": 0.45, "formation_energy_eV_per_atom": -0.235, "structure_is_by_analogy": true}, {"formula": "Tl2Hg3S4", "space_group": "C2/c", "share_of_atoms": 0.45, "formation_energy_eV_per_atom": -0.31, "structure_is_from": "the Materials Project"}, {"formula": "HgS", "space_group": "P3_221", "share_of_atoms": 0.1, "formation_energy_eV_per_atom": -0.242, "structure_is_from": "the Materials Project"}], "energy_above_that_mixture_meV_per_atom": 45}, "notes_on_the_results": {"notes": ["DFT reaches this structure both by itself and after a learned potential has taken the relaxation's first steps. No distortion of lower symmetry was looked for, except any that an order of spins or orbitals brings, so the crystal may be unstable against one.", "With a gap as narrow as this crystal's, r²SCAN+rVV10 can put the wrong valley lowest, as it does in Ge.", "Through its 6 S, Tl shares edges with 6 Tl, 3 Ag and 1 Hg, and corners with 3 Ag and 7 Hg. Through its 3 S, Ag shares edges with 3 Tl, and corners with 3 Tl, 2 Ag (Ag–S–Ag 109°) and 4 Hg. Through its 3 S, Hg shares an edge with 1 Tl, and corners with 7 Tl, 4 Ag and 2 Hg (Hg–S–Hg 110°).", "The formation energy is relative to hcp Tl, fcc Ag, solid Hg and orthorhombic S₈.", "No moments survive from a start with parallel spins.", "The band gap is indirect, from a point near k = (0, 0.11, 0.5) to a point near k = (0.74, 0, −0.06). The least direct gap lies at a point near k = (0.74, 0, −0.06). Here k is in the reciprocal axes of the conventional cell.", "Spin–orbit coupling changes the gap by at most a third, and on average narrows the direct gaps by under a third of the least one, so the bands are taken not to be inverted by it."], "on_the_method": {"known_error": "On compounds with a large volume per atom in our tests, it missed measured formation enthalpies by 0.06 eV per atom and volumes by 1.7% on average. Its competing phases and elements may have used any of our builds. Put on one zero, their energies agreed within 0.13 meV per atom in nine of ten, but about one magnetic run in fifty ended in another state."}}, "run_times": {"relaxation_and_ground_state": ["The learned potential PET-MAD, first guess at the structure, which DFT may not use (10 atoms): 9 s on 4 vCPUs (AMD EPYC).", "Our DFT code, r²SCAN+rVV10 single point, 3 runs (10 atoms): from 10 s to 17 s (both of those: 36 k-points, spin-polarised) on 4 vCPUs (Intel Xeon), summing to 40 s.", "Our DFT code, r²SCAN+rVV10 single point, 2 runs (10 atoms, 192 k-points): 10 to 11 s each on 16 vCPUs (Intel Xeon).", "Our DFT code, r²SCAN+rVV10 relaxation, 4 runs (10 atoms): from 8 s (36 k-points, 6 steps) to 18 s (80 k-points, 10 steps) on 16 vCPUs (Intel Xeon), summing to 44 s.", "Our DFT code, r²SCAN+rVV10 single point with band energies, 2 runs (10 atoms, 96 k-points): 10 s (bands at 170 k-points) and 10 s (bands at 34 k-points) on 16 vCPUs (Intel Xeon).", "Our DFT code, r²SCAN+rVV10 single point with band energies (10 atoms, 96 k-points, bands at 10 k-points): 13 s on 4 vCPUs (Intel Xeon).", "Our DFT code, r²SCAN+rVV10+SOC single point with band energies, 2 runs (10 atoms, 60 k-points): 13 s (bands at 13 k-points) and 13 s (with a search for the band edges over many further k-points) on 16 vCPUs (Intel Xeon).", "Together these used 34 vCPU-minutes."]}}